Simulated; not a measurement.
{"material": "YIr₂ on AlN(10-10)", "family": "contacts to nitride semiconductors", "design": {"semiconductor": "AlN", "face": "(10-10)", "contact": "YIr2"}, "name": "YIr₂ on AlN(10-10)", "semiconductor": "AlN", "semiconductor_face": "(10-10)", "contact": "YIr2", "contact_structure": "relaxed from COD 2310885", "contact_space_group": "Fd-3m", "spin": "none, so any magnetic order is left out", "terminating_element": null, "segregated_element": null, "method": "Periodic cells of alternating semiconductor and contact, each with two interfaces and its own orientation of the contact, which takes the strain. The learned potential PET-MAD chose each cell's endings and arrangement. Our DFT code then relaxed all but the semiconductor's middle in r²SCAN (PAW, 480 eV). A barrier joins r²SCAN's Fermi level to the bulk's HSE06 band edges through the electrostatic potential in that middle, with spin–orbit coupling in the valence edge. It and the interface energy are means of the cell's two interfaces. The interface energy is against the bulk semiconductor and the strained contact, whose strain energy is the learned potential's, at the chemical potentials given, which are in the middle of any range that is left free, and against the pure element for any added atoms. That with no reservoir has each cell at the potentials that favour it least, of those that the two crystals allow. A relaxation has settled once its forces are under 0.12 eV/Å and the next step promises under 0.03 eV, or once they are under 0.35 eV/Å and two steps have gained under 0.03 eV.", "check_against_measurements": {"summary": "This method failed its comparison with measurements on such contacts. Against published electron barriers of 13 contacts on GaN and AlN, it was 1.16 eV off (root mean square), though studies of n-type and p-type layers differ by more than that among themselves. Within one study, the difference between two contacts was 1.00 eV off, which is worse than the 0.42 eV of predicting none. AlGaN₂, BN, most compounds and interface energies are unchecked. That comparison came before the search was made to favour stoichiometric faces, and a rerun of most of its cases was still worse than predicting none. The calculated gaps of GaN and AlN are 3.15 and 5.61 eV, against a measured 3.43 (Liu et al., MRS Proceedings) and 6.02 (Physical Review B 82, 075208, 2010). So these values are this method's, and aren't known to be a real contact's.", "properties": {}}, "notes": ["with one cell, the barrier is that of the arrangement found, and another search could give a different one", "every interface is clean and at 0 K; the search lets the outer 3 to 4 Å of each crystal mix, which for a reactive metal can take up most or all of the contact, as that may be only 11 Å thick", "the search is short and can miss the lowest arrangement, and the barriers have no image lowering or band bending", "the k-mesh is shifted to leave out the zone's centre, so states at a band's very edge aren't sampled; a negative barrier means that the Fermi level lies in the band, and its size is rough", "VASP supplied the band edges' small steps from the k-mesh to the true extrema, and the spin–orbit shift", "in choosing the cells, any more or less N than a stoichiometric face has was priced at whichever end of the semiconductor's range of chemical potentials favours it least"], "electron_barrier_eV": 3.18, "hole_barrier_eV": 2.43, "hse06_band_gap_eV": 5.61, "interface_energy_J_per_m2": 2.06, "interface_energy_with_no_reservoir_J_per_m2": 2.29, "values_are": "means over the cells", "cells_without_a_result": 0, "barrier_standard_error_eV": 0.27, "barrier_standard_error_is": "from the 0.27 eV by which such a contact's cells usually scatter", "chemical_potentials_against_the_elements_eV": {"Al": -1.63, "N": -1.63, "Y": -1.33, "Ir": -0.66}, "cells": [{"contact_face": "(111)", "contact_strains_percent": [0.9, -6.7], "area_angstrom2": 46.3, "formula": "Al54Ir26N54Y14", "electron_barrier_eV": 3.18, "hole_barrier_eV": 2.43, "interface_energy_J_per_m2": 2.06, "k_mesh": [6, 4, 1], "largest_force_eV_per_angstrom": 0.119, "relaxation_settled": true, "thickest_mixed_layer_angstrom": 0.0, "contact_atoms": 40, "contact_atoms_over_3.6_angstrom_from_the_semiconductors": 30, "structure_from_the_learned_potential": {"lattice_angstrom": [[0.0, 4.974, 0.0], [-9.318, 0.0, 0.0], [0.121, 0.002, 40.429]], "species": ["Ir", "Ir", "Ir", "Ir", "Ir", "Ir", "Y", "Y", "Ir", "Ir", "Y", "N", "Al", "N", "Al", "Al", "N", "N", "Al", "N", "Al", "Al", "N", "N", "Al", "Al", "N", "Al", "N", "N", "N", "N", "Al", "Al", "Al", "Al", "N", "Al", "N", "Al", "N", "Al", "N", "Al", "N", "Al", "N", "Al", "N", "Al", "N", "Al", "N", "Al", "N", "Al", "N", "Al", "N", "Al", "N", "Al", "N", "Al", "N", "Al", "N", "Al", "N", "Al", "N", "Al", "N", "Al", "N", "Al", "N", "Al", "N", "Al", "N", "Al", "N", "Al", "N", "Al", "N", "Al", "N", "Al", "N", "Al", "N", "Al", "N", "Al", "Al", "Al", "N", "N", "N", "N", "Al", "N", "Al", "Al", "N", "N", "Al", "Al", "N", "Al", "N", "N", "Al", "Al", "N", "Al", "N", "Y", "Ir", "Ir", "Y", "Y", "Ir", "Ir", "Ir", "Ir", "Ir", "Ir", "Y", "Y", "Ir", "Ir", "Y", "Y", "Ir", "Ir", "Ir", "Ir", "Ir", "Ir", "Y", "Y", "Ir", "Ir", "Y", "Y"], "cartesian_positions_angstrom": [[-5.37, 1.58, -15.875], [-5.389, 4.087, -15.765], [-0.708, 4.131, -15.84], [-7.743, 2.846, -15.762], [-0.837, 1.666, -15.46], [-3.044, 0.388, -15.532], [-7.948, 0.372, -14.166], [-2.817, 2.864, -13.608], [-4.762, 0.356, -13.498], [-9.166, 2.981, -13.325], [-6.12, 2.8, -13.178], [-3.116, 3.105, -11.283], [-3.247, 4.993, -11.27], [-9.315, 3.073, -11.22], [-6.097, 5.013, -11.167], [-0.01, 4.92, -11.142], [-6.194, 3.147, -11.017], [-1.598, 0.597, -10.436], [-1.588, 2.496, -10.389], [-7.759, 0.611, -10.378], [-7.758, 2.505, -10.304], [-4.619, 2.526, -10.266], [-4.632, 0.654, -10.194], [-1.557, 3.077, -8.579], [-1.574, 4.979, -8.555], [-7.759, 4.977, -8.521], [-7.784, 3.083, -8.514], [-4.65, 4.986, -8.449], [-4.637, 3.1, -8.47], [-0.014, 0.594, -7.664], [-6.227, 0.606, -7.614], [-3.081, 0.605, -7.61], [-0.016, 2.498, -7.634], [-6.213, 2.507, -7.615], [-3.09, 2.502, -7.61], [-6.216, 0.013, -5.817], [-6.214, 3.09, -5.827], [-3.098, 0.012, -5.816], [-3.099, 3.09, -5.826], [-0.004, 0.015, -5.839], [-0.005, 3.086, -5.843], [-7.765, 2.501, -4.931], [-7.765, 0.602, -4.931], [-4.659, 2.501, -4.931], [-4.659, 0.602, -4.931], [-1.553, 2.501, -4.931], [-1.553, 0.602, -4.931], [-4.659, 0.014, -3.138], [-4.659, 3.089, -3.138], [-1.553, 0.014, -3.138], [-1.553, 3.089, -3.138], [-7.765, 0.014, -3.138], [-7.765, 3.089, -3.138], [-6.212, 2.501, -2.242], [-6.212, 0.602, -2.242], [-3.106, 2.501, -2.242], [-3.106, 0.602, -2.242], [0.0, 2.501, -2.242], [0.0, 0.602, -2.242], [-3.106, 0.014, -0.448], [-3.106, 3.089, -0.448], [0.0, 0.014, -0.448], [0.0, 3.089, -0.448], [-6.212, 0.014, -0.448], [-6.212, 3.089, -0.448], [-4.659, 2.501, 0.448], [-4.659, 0.602, 0.448], [-1.553, 2.501, 0.448], [-1.553, 0.602, 0.448], [-7.765, 2.501, 0.448], [-7.765, 0.602, 0.448], [-1.553, 0.014, 2.242], [-1.553, 3.089, 2.242], [-7.765, 0.014, 2.242], [-7.765, 3.089, 2.242], [-4.659, 0.014, 2.242], [-4.659, 3.089, 2.242], [-3.106, 2.501, 3.138], [-3.106, 0.602, 3.138], [0.0, 2.501, 3.138], [0.0, 0.602, 3.138], [-6.212, 2.501, 3.138], [-6.212, 0.602, 3.138], [0.0, 0.014, 4.931], [0.0, 3.089, 4.931], [-6.212, 0.014, 4.931], [-6.212, 3.089, 4.931], [-3.106, 0.014, 4.931], [-3.106, 3.089, 4.931], [-1.56, 2.5, 5.816], [-1.56, 0.604, 5.826], [-7.76, 2.501, 5.816], [-7.763, 0.605, 5.827], [-4.655, 2.502, 5.839], [-4.654, 0.6, 5.842], [-1.569, 4.99, 7.61], [-7.764, 4.995, 7.614], [-4.643, 4.988, 7.634], [-1.578, 3.094, 7.609], [-7.75, 3.094, 7.614], [-4.645, 3.084, 7.663], [-0.022, 0.616, 8.471], [-0.008, 2.502, 8.449], [-6.194, 0.599, 8.514], [-6.217, 2.493, 8.519], [-3.084, 2.495, 8.553], [-3.102, 0.593, 8.578], [-0.025, 3.142, 10.194], [-0.039, 5.016, 10.267], [-6.218, 4.995, 10.303], [-6.217, 3.101, 10.376], [-3.071, 4.987, 10.389], [-3.062, 3.089, 10.432], [-7.782, 0.663, 11.018], [-4.649, 2.439, 11.138], [-7.878, 2.528, 11.168], [-4.663, 0.591, 11.22], [-1.414, 2.512, 11.268], [-1.544, 0.624, 11.284], [-7.838, 0.305, 13.178], [-4.81, 0.486, 13.324], [-9.213, 2.846, 13.495], [-1.83, 0.378, 13.606], [-6.022, 2.852, 14.168], [-3.815, 4.145, 15.453], [-1.603, 2.873, 15.542], [-8.574, 1.591, 15.745], [-6.221, 0.353, 15.774], [-3.941, 1.637, 15.835], [-8.594, 4.059, 15.883], [-1.575, 0.384, 17.221], [-6.227, 2.854, 17.438], [-7.752, 0.391, 17.999], [-3.093, 2.917, 17.925], [-9.315, 2.873, 18.556], [-4.599, 0.364, 18.529], [-6.909, 4.102, 20.172], [-2.244, 1.594, 20.02], [-6.94, 1.615, 20.253], [-2.288, 4.081, 20.406], [-9.27, 0.374, 20.239], [-4.579, 2.86, 20.198], [-9.247, 2.855, 21.9], [-4.535, 0.389, 21.874], [-6.099, 2.882, 22.428], [-1.44, 0.434, 22.502], [-7.62, 0.374, 22.993], [-2.952, 2.875, 23.204]]}, "structure_relaxed_in_r2scan": {"lattice_angstrom": [[0.0, 4.974, 0.0], [-9.318, 0.0, 0.0], [0.123, -0.027, 40.392]], "species": ["Ir", "Ir", "Ir", "Ir", "Ir", "Ir", "Y", "Y", "Ir", "Ir", "Y", "N", "Al", "N", "Al", "Al", "N", "N", "Al", "N", "Al", "Al", "N", "N", "Al", "Al", "N", "Al", "N", "N", "N", "N", "Al", "Al", "Al", "Al", "N", "Al", "N", "Al", "N", "Al", "N", "Al", "N", "Al", "N", "Al", "N", "Al", "N", "Al", "N", "Al", "N", "Al", "N", "Al", "N", "Al", "N", "Al", "N", "Al", "N", "Al", "N", "Al", "N", "Al", "N", "Al", "N", "Al", "N", "Al", "N", "Al", "N", "Al", "N", "Al", "N", "Al", "N", "Al", "N", "Al", "N", "Al", "N", "Al", "N", "Al", "N", "Al", "Al", "Al", "N", "N", "N", "N", "Al", "N", "Al", "Al", "N", "N", "Al", "Al", "N", "Al", "N", "N", "Al", "Al", "N", "Al", "N", "Y", "Ir", "Ir", "Y", "Y", "Ir", "Ir", "Ir", "Ir", "Ir", "Ir", "Y", "Y", "Ir", "Ir", "Y", "Y", "Ir", "Ir", "Ir", "Ir", "Ir", "Ir", "Y", "Y", "Ir", "Ir", "Y", "Y"], "cartesian_positions_angstrom": [[-5.367, 1.628, -15.849], [-5.388, 4.152, -15.81], [-0.719, 4.183, -15.837], [-7.744, 2.9, -15.771], [-0.808, 1.725, -15.497], [-3.034, 0.434, -15.489], [-7.947, 0.419, -14.2], [-2.802, 2.891, -13.594], [-4.754, 0.384, -13.523], [-9.158, 3.039, -13.285], [-6.146, 2.856, -13.191], [-3.112, 3.105, -11.279], [-3.277, 5.002, -11.29], [-9.308, 3.077, -11.198], [-6.095, 5.039, -11.186], [0.004, 4.926, -11.166], [-6.193, 3.152, -11.021], [-1.6, 0.594, -10.443], [-1.588, 2.492, -10.393], [-7.759, 0.614, -10.354], [-7.751, 2.504, -10.3], [-4.62, 2.527, -10.272], [-4.635, 0.653, -10.168], [-1.558, 3.078, -8.572], [-1.576, 4.981, -8.579], [-7.759, 4.98, -8.531], [-7.778, 3.086, -8.503], [-4.651, 4.985, -8.447], [-4.638, 3.1, -8.465], [-0.018, 0.594, -7.664], [-6.229, 0.604, -7.604], [-3.077, 0.603, -7.606], [-0.015, 2.498, -7.64], [-6.212, 2.504, -7.618], [-3.089, 2.499, -7.616], [-6.217, 0.012, -5.82], [-6.213, 3.09, -5.82], [-3.097, 0.012, -5.822], [-3.099, 3.089, -5.821], [-0.005, 0.015, -5.849], [-0.005, 3.085, -5.839], [-7.765, 2.501, -4.931], [-7.765, 0.602, -4.931], [-4.659, 2.501, -4.931], [-4.659, 0.602, -4.931], [-1.553, 2.501, -4.931], [-1.553, 0.602, -4.931], [-4.659, 0.014, -3.138], [-4.659, 3.089, -3.138], [-1.553, 0.014, -3.138], [-1.553, 3.089, -3.138], [-7.765, 0.014, -3.138], [-7.765, 3.089, -3.138], [-6.212, 2.501, -2.242], [-6.212, 0.602, -2.242], [-3.106, 2.501, -2.242], [-3.106, 0.602, -2.242], [0.0, 2.501, -2.242], [0.0, 0.602, -2.242], [-3.106, 0.014, -0.448], [-3.106, 3.089, -0.448], [0.0, 0.014, -0.448], [0.0, 3.089, -0.448], [-6.212, 0.014, -0.448], [-6.212, 3.089, -0.448], [-4.659, 2.501, 0.448], [-4.659, 0.602, 0.448], [-1.553, 2.501, 0.448], [-1.553, 0.602, 0.448], [-7.765, 2.501, 0.448], [-7.765, 0.602, 0.448], [-1.553, 0.014, 2.242], [-1.553, 3.089, 2.242], [-7.765, 0.014, 2.242], [-7.765, 3.089, 2.242], [-4.659, 0.014, 2.242], [-4.659, 3.089, 2.242], [-3.106, 2.501, 3.138], [-3.106, 0.602, 3.138], [0.0, 2.501, 3.138], [0.0, 0.602, 3.138], [-6.212, 2.501, 3.138], [-6.212, 0.602, 3.138], [0.0, 0.014, 4.931], [0.0, 3.089, 4.931], [-6.212, 0.014, 4.931], [-6.212, 3.089, 4.931], [-3.106, 0.014, 4.931], [-3.106, 3.089, 4.931], [-1.562, 2.498, 5.822], [-1.56, 0.601, 5.821], [-7.76, 2.498, 5.82], [-7.763, 0.602, 5.82], [-4.654, 2.5, 5.848], [-4.654, 0.597, 5.839], [-1.57, 4.984, 7.616], [-7.765, 4.989, 7.618], [-4.643, 4.983, 7.641], [-1.582, 3.088, 7.606], [-7.747, 3.089, 7.604], [-4.641, 3.079, 7.663], [-0.02, 0.611, 8.465], [-0.008, 2.496, 8.447], [-6.198, 0.597, 8.503], [-6.217, 2.49, 8.531], [-3.083, 2.492, 8.579], [-3.101, 0.589, 8.573], [-0.023, 3.136, 10.169], [-0.039, 5.01, 10.272], [-6.225, 4.987, 10.3], [-6.218, 3.097, 10.354], [-3.071, 4.976, 10.393], [-3.058, 3.077, 10.444], [-7.783, 0.66, 11.021], [-4.662, 2.436, 11.166], [-7.881, 2.546, 11.187], [-4.668, 0.586, 11.199], [-1.381, 2.511, 11.291], [-1.547, 0.614, 11.279], [-7.827, 0.356, 13.191], [-4.817, 0.536, 13.285], [-9.219, 2.858, 13.524], [-1.853, 0.392, 13.594], [-6.028, 2.891, 14.203], [-3.847, 4.193, 15.495], [-1.621, 2.902, 15.49], [-8.585, 1.646, 15.812], [-6.229, 0.394, 15.773], [-3.937, 1.677, 15.837], [-8.605, 4.095, 15.85], [-1.601, 0.411, 17.182], [-6.224, 2.893, 17.458], [-7.752, 0.418, 17.986], [-3.102, 2.95, 17.91], [-9.339, 2.902, 18.542], [-4.593, 0.395, 18.533], [-6.901, 4.136, 20.179], [-2.248, 1.61, 19.996], [-6.95, 1.649, 20.214], [-2.284, 4.097, 20.396], [-9.273, 0.394, 20.212], [-4.577, 2.881, 20.182], [-9.257, 2.88, 21.859], [-4.511, 0.412, 21.851], [-6.097, 2.901, 22.407], [-1.431, 0.46, 22.483], [-7.626, 0.402, 22.936], [-2.932, 2.893, 23.21]]}}], "notes_on_the_results": {"notes": ["the search could add or remove atoms at the chemical potentials given, as if from a reservoir, and the interface energy includes what that gained; had the two crystals been their only source, with pure elements left over, the same cells would give 2.29 J/m², or less if those elements reacted in turn"]}, "run_times": ["structure search with the learned potential PET-MAD (148 atoms): 422 s on 16 vCPUs (Intel Xeon).", "r²SCAN relaxation in our DFT code (148 atoms): 298 s on 16 vCPUs (AMD EPYC).", "r²SCAN single point in our DFT code (148 atoms): 444 s on 16 vCPUs (AMD EPYC)."]}